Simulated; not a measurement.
{"formula": "CuWO4", "space_group": "P2/c", "property": "band gap and magnetic moments under pressure", "method": {"name": "r²SCAN, from cells of slightly less and more volume with the shape and atoms relaxed, at 0 K", "program": "dft", "known_error": "In our tests of r²SCAN on nine mostly stiff crystals without moments, the gap's dE/d ln V was on average 1.0 eV from the measured one and its dE/dP 7 meV per GPa, though a soft crystal's error per GPa can be many times that, and those tests say nothing of a magnet's slopes."}, "notes": ["The slopes leave out spin–orbit coupling, which can change them.", "The remaining notes are on the crystal's structure and ground state.", "r²SCAN can choose the wrong magnetic order, or give one to a crystal that really has none."], "caution": "The crystal's structure or ground state is in some doubt; see the notes after the results.", "structure": {"cell": {"a": 4.681, "b": 5.512, "c": 5.071, "beta": 95.15}, "sites": [["Cu", "2e", 0, 0.1639, 0.25], ["W", "2f", 0.5, 0.6854, 0.25], ["O", "4g", 0.2492, 0.1091, 0.8701], ["O", "4g", 0.2802, 0.3923, 0.4213]], "relaxed_in": "r²SCAN", "starting_structure": "a calculated one from the Materials Project"}, "values": {"gap_slope_with_pressure_meV_per_GPa": -40.4, "gap_slope_with_log_volume_eV": 5.38, "least_direct_gap_slope_with_log_volume_eV": 5.77, "log_moment_slope_with_log_volume": 0.07, "hydrostatic_bulk_modulus_GPa": 133}, "measured": ["Measured on CuWO4 (P-1): bulk modulus 139 GPa."], "ground_state": {"method": "r²SCAN", "program": "dft", "energy_above_hull_meV_per_atom": 16, "band_gap_eV": 0.94, "band_gap_with_spin_orbit_eV": 0.93, "magnetic_order": "antiferromagnetic"}, "notes_on_the_results": {"notes": ["With 2% less and more volume (steps of 0.02 in ln V), and the shape and atoms relaxed, in the same magnetic order, the pressure changes by +2.90 and −2.43 GPa, which is a bulk modulus of 133 GPa. Each 1% of volume changes a by 0.50%, b by 0.14% and c by 0.41%, and the angles too.", "The r²SCAN gap changes by −113 meV when squeezed and by +103 meV when stretched, so dE/d ln V is 5.38 eV and dE/dP is −40.4 meV per GPa.", "The least direct gap changes by −119 meV when squeezed and by +112 meV when stretched, so its dE/d ln V is 5.77 eV and its dE/dP is −43.3 meV per GPa.", "The integral of the spin density's size, which is 0.17 μB per atom, changes by −0.14% when squeezed and by +0.15% when stretched, so d ln m/d ln V is 0.07.", "The remaining notes are on the crystal's structure and ground state.", "Another structure of this formula, a measured one (COD 2101692) in space group P-1, lies 11 meV per atom below the crystal.", "Without a U, the gap in r²SCAN of a compound with moments on an open d shell can be several times too narrow."]}, "run_times": {"this_property": ["r²SCAN relaxation in a fixed cell, 9 runs (24 atoms, 144 k-points, spin-polarised): from 42 s (2 steps) to 3.1 min (7 steps) on 16 vCPUs (AMD EPYC), summing to 18 min.", "r²SCAN single point with band energies, 3 runs (24 atoms, 144 k-points, bands at 51 k-points, spin-polarised): 27 to 93 s each on 16 vCPUs (AMD EPYC), summing to 2.5 min.", "Together these used 5.3 vCPU-hours."]}}